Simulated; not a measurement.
{"formula": "Al2SbAs", "space_group": "P-4m2", "property": "pair of antisites", "of": {"defect": "As and Sb on each other's sites", "charge": 0}, "method": {"name": "r²SCAN+rVV10 supercell, relaxed in a fixed cell", "program": "dft", "known_error": "It wasn't checked against measurement; in seven tests a larger cell changed it by up to 0.34 eV, and may change it by more where the two atoms aren't neighbours or leave their sites."}, "notes": ["Two nearby atoms of unlike elements, from among Al, As and Sb, were exchanged in a supercell of 64 atoms that repeats every 11.8 Å, and all atoms were relaxed in the fixed cell.", "Only the neutral defect was calculated, though in a crystal with a gap a charged one may cost less.", "The values leave out spin–orbit coupling.", "The remaining notes are on the crystal's structure and ground state.", "Without spin–orbit coupling, a narrow gap in r²SCAN+rVV10 of a compound of Sb, Te, Hg or Tl can be too wide as well as too narrow.", "With spin–orbit coupling a gap in r²SCAN+rVV10 is usually too narrow, so it needn't be nearer the real one than the gap without."], "caution": "Some of these results are doubtful; see the notes after them.", "values": {"energy_to_exchange_two_nearby_atoms_eV": -0.17}, "structure": {"cell": {"a": 4.177, "c": 5.92}, "sites": [["Al", "2g", 0, 0.5, 0.2692], ["Sb", "1a", 0, 0, 0], ["As", "1c", 0.5, 0.5, 0.5]], "relaxed_in": "r²SCAN+rVV10", "starting_structure": "an ordered model of a disordered alloy, made by putting other elements into a structure from the Materials Project or the Crystallography Open Database and relaxing it with the learned potential PET-OMat"}, "ground_state": {"method": "r²SCAN+rVV10", "program": "dft", "energy_above_hull_meV_per_atom": 37, "magnetic_order": "none"}, "notes_on_the_results": {"notes": ["The cheapest pair is As–Sb (4.18 Å), whose exchange takes −0.17 eV. Since that is below zero, the crystal is lower with some atoms exchanged than in this order.", "The mean distance to the atoms that were nearest to each site goes from 2.50 to 2.66 Å with Sb on As's site (4 Al) and from 2.63 to 2.47 Å with As on Sb's site (4 Al).", "The crystal's gap in r²SCAN+rVV10 is 1.03 eV, and the swap leaves no level deep in it, and no free electrons or holes.", "A learned potential (PET-OMat) gave DFT its first guess, and found no other low minimum by pushing the atoms around this pair, leaving aside any in which it goes back. Further pairs were relaxed only with that potential, which puts Al–Sb (2.63 Å) and Al–As (2.50 Å) higher, though it can misrank them."]}, "run_times": {"this_property": ["The learned potential PET-OMat, relaxations of a supercell with an antisite pair (64 atoms, 3 defect positions): 19 s on 16 vCPUs (Intel Xeon).", "r²SCAN+rVV10 relaxation in a fixed cell, 2 runs (64 atoms, 4 k-points, 4 steps): 23 to 24 s each on 16 vCPUs (AMD EPYC).", "r²SCAN+rVV10 single point, 3 runs (64 atoms): from 30 s (4 k-points, spin-polarised) to 64 s (3×3×3 k-mesh) on 16 vCPUs (AMD EPYC), summing to 2.1 min.", "r²SCAN+rVV10 single point (4 atoms, 432 k-points): 8 s on 4 vCPUs (AMD EPYC).", "Together these used 51 vCPU-minutes.", "Its runs, timed or not, include those on the perfect crystal."]}}